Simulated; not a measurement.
{"formula": "Pd4Au2Bi3", "space_group": "C2/m", "property": "optical response and colour of a metal", "method": {"name": "r²SCAN", "program": "dft", "known_error": "In our tests on 21 metals, its reflectance near 633 nm missed the measured one by 4 percentage points in the median, but by 19 to 28 in copper, TiN and AuAl₂, and in an earlier test by 38 in VN."}, "notes": ["The spectrum is that of independent particles, without local fields or spin–orbit coupling. The free electrons' damping isn't calculated, but taken as 0.1 eV. The transitions between bands are smeared by 0.1 eV, and their lifetimes, which would smooth peaks and dips, are left out.", "A reflectance is a flat surface's at normal incidence, and the colour is that of its mirror reflection in daylight. They and ε are means over polarisations. The film is free-standing and has that mean ε, and the sunlight is AM1.5G. The sphere is far smaller than the wavelength, and a value for a range is a mean over photon energy.", "r²SCAN puts the filled d bands of Au too high, so any transitions from them begin too low, in a true metal by some tenths of an eV.", "The lowest plasmon is taken as the first energy at which ε₁ rises through zero with an ε₂ under 2, or under 5 if that zero is sharp."], "values": {"unscreened_plasma_energy_of_free_electrons_eV": 4.02, "least_unscreened_plasma_energy_over_polarisations_eV": 3.53, "polarisation_of_plasmon_and_onset": "in the direction in which the crystal conducts best", "lowest_plasmon_eV": null, "interband_onset_eV": null, "reflectance_percent": {"450 nm": 57, "550 nm": 60, "633 nm": 63, "650 nm": 64}, "permittivity_at_633_nm": {"ε1": -8.0, "ε2": 23}, "interband_ε2": {"0.5 eV": 85, "0.75 eV": 64, "1 eV": 44, "1.25 eV": 37, "1.5 eV": 35, "2 eV": 22, "3 eV": 14, "5 eV": 6.6}, "plasmonic_quality_−ε1/ε2_at_633_nm": 0.34, "colour_CIELAB": {"L*": 82, "a*": 1, "b*": 3, "C*": 3}, "sunlight_absorbed_by_an_opaque_piece_percent": 36, "daylight_through_a_10_nm_film_percent": 21, "width_of_hyperbolic_range_eV": 0.0, "absorption_of_a_small_sphere_in_water_um2_per_um3": {"400 to 700 nm": 15, "700 to 1350 nm": 4.0}, "mean_interband_ε2_from_800_to_2500_nm": 51}, "structure": {"cell": {"a": 9.756, "b": 3.725, "c": 10.035, "beta": 93.41}, "sites": [["Pd", "4i", 0.1342, 0, 0.4384], ["Pd", "4i", 0.3137, 0, 0.0878], ["Au", "4i", 0.3409, 0, 0.7805], ["Bi", "2a", 0, 0, 0], ["Bi", "4i", 0.4019, 0, 0.3531]], "relaxed_in": "r²SCAN", "starting_structure": "a calculated one from the Alexandria database"}, "ground_state": {"method": "r²SCAN", "program": "dft", "energy_above_hull_meV_per_atom": 85, "magnetic_order": "none"}, "notes_on_the_results": {"notes": ["The free electrons' plasma energy is 4.02 eV (4.3 along b, 4.2 at 14° from a and 3.5 at 18° from c). The plasmon is given for light polarised in the direction in which the crystal conducts best. That polarisation's ε₁ first rises through zero at 9.76 eV, but with an ε₂ of 2.3 that is too damped to count as a plasmon. With such a loss a zero counts only if its width is under a fifth of its energy, and this one's width is 5.76 eV. That polarisation has no plasmon up to 24 eV.", "For light polarised in the direction in which the crystal conducts best, the ε₂ of the transitions between bands is already over 1 at 0.3 eV, the lowest energy that is looked at, so no onset is given.", "At 633 nm, depending on the polarisation, the reflectance runs from 60 to 67%, a contrast of 7 points.", "The absorption of a small sphere of it in water has no strong, clear peak between 0.5 and 5 eV, but rises to 80 μm² per μm³ by 5 eV. The sphere's plasmon needs ε₁ near −3.5 and a small ε₂.", "From 1.03 eV to 1.49 eV, ε₁ is negative for one polarisation and positive for another, and that is the widest of several such stretches. But to count as hyperbolic it has to be larger in size than ε₂ in both, and no such range is 0.05 eV wide. Within that stretch it comes nearest at 1.28 eV, where ε is −9.1 + 34i along b and 7.7 + 41i at 22° from a."]}, "run_times": {"this_property": ["r²SCAN single point with independent-particle optics (9 atoms, 384 k-points, 192-point k-mesh for the optics, 152 bands, k·p interpolation between the k-points): 45 s on 16 vCPUs (AMD EPYC)."]}}